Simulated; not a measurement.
{"formula": "LaPtGe2", "space_group": "Cmcm", "property": "Raman spectrum", "method": {"name": "harmonic modes at Γ, from force constants by perturbation theory in r²SCAN", "program": "The DFT code, with our own scripts for the modes and their symmetries", "known_error": "In our tests on 8 metals, half of 23 measured Raman lines were met within 2.1%, but three were 13 to 15% off."}, "notes": ["Only a few kinds of bond are examined in naming a mode's motion, so it may also stretch others.", "The lines' areas aren't calculated.", "The k-points can move a metal's low modes far: in our tests a denser mesh raised one by half in one metal, and made a large imaginary one real in another.", "The values leave out spin–orbit coupling."], "caution": "Some of these results are doubtful; see the notes after them.", "structure": {"cell": {"a": 4.43, "b": 17.271, "c": 4.431}, "sites": [["La", "4c", 0, 0.1086, 0.25], ["Pt", "4c", 0, 0.3203, 0.25], ["Ge", "4c", 0, 0.4635, 0.25], ["Ge", "4c", 0, 0.7499, 0.25]], "relaxed_in": "r²SCAN", "starting_structure": "a calculated one from the Open Quantum Materials Database"}, "values": {"lines_allowed_by_symmetry": 12, "strongest_line_cm-1": null, "strongest_line_percent_of_area": null, "strongest_line_efficiency_1e-9_per_cm_per_sr": null, "total_efficiency_1e-9_per_cm_per_sr": null, "lines": [{"frequency_cm-1": 52, "symmetry": "B1g", "kinetic_energy_and_motion": "Ge 90%"}, {"frequency_cm-1": 85, "symmetry": "B1g", "kinetic_energy_and_motion": "Pt 82%"}, {"frequency_cm-1": 85, "symmetry": "B3g", "kinetic_energy_and_motion": "Pt 69%, La 20%"}, {"frequency_cm-1": 90, "symmetry": "B3g", "kinetic_energy_and_motion": "La 78%"}, {"frequency_cm-1": 101, "symmetry": "B1g", "kinetic_energy_and_motion": "La 85%"}, {"frequency_cm-1": 102, "symmetry": "Ag", "kinetic_energy_and_motion": "La 48%, Pt 46%"}, {"frequency_cm-1": 109, "symmetry": "Ag", "kinetic_energy_and_motion": "La 52%, Pt 46%"}, {"frequency_cm-1": 167, "symmetry": "Ag", "kinetic_energy_and_motion": "Ge 100%; stretches Pt–Ge"}, {"frequency_cm-1": 185, "symmetry": "B3g", "kinetic_energy_and_motion": "Ge 98%; stretches Ge–Ge"}, {"frequency_cm-1": 218, "symmetry": "B1g", "kinetic_energy_and_motion": "Ge 81%, Pt 17%; stretches Pt–Ge"}, {"frequency_cm-1": 222, "symmetry": "B3g", "kinetic_energy_and_motion": "Ge 83%, Pt 15%; stretches Pt–Ge"}, {"frequency_cm-1": 230, "symmetry": "Ag", "kinetic_energy_and_motion": "Ge 92%; stretches Pt–Ge"}], "optical_modes_by_where_symmetry_allows_them": {"Raman": "4Ag + 4B1g + 4B3g", "infrared": "3B1u + 3B2u + 3B3u"}}, "ground_state": {"method": "r²SCAN", "program": "dft", "energy_above_hull_meV_per_atom": 0, "magnetic_order": "none"}, "notes_on_the_results": {"notes": ["In r²SCAN the crystal has no gap, so any laser would be in resonance.", "A separate calculation of its harmonic spectrum, by frozen waves, found no imaginary mode at its own wavevectors.", "The remaining notes are on the crystal's structure and ground state.", "Learned potentials relaxed some other structures of this formula and put them higher, and DFT didn't calculate them, so one may still be lower."]}, "run_times": {"this_property": ["r²SCAN DFPT Γ-point phonons with their ground state (8 atoms, 540 k-points): 9.9 min on 16 vCPUs (AMD EPYC)."]}}